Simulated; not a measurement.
{"material": "amorphous SiO₂/largely crystalline HfO₂ with an oxide layer of 75% Sm and 25% Al", "family": "dipole layers between amorphous silica and largely crystalline hafnia", "design": {"dopant": "Sm", "codopant": "Al", "share": 25}, "added_cations_1e14_per_cm2": {"Al": 1.81, "Sm": 5.44}, "method": "Learned potentials made this structure. NEP89 quenched the two films, and PET-MAD relaxed them, and then, with every mass set to 25 u, melted the middle of the stack at 5000 K, held it at 3200 K for 4.5 ps, cooled it to 1400 K in 9 ps and then to 100 K, and relaxed it. r²SCAN in our DFT code at 500 eV (PAW, Γ point, dipole correction) then relaxed it for up to 12 steps, towards 0.12 eV/Å. Atoms tagged 0 stayed where the potentials put them, and those tagged 2 moved as one body. The undoped stacks' and crystalline oxides' values were calculated beforehand in our DFT code, with the same PAW files. A threshold shift is the vacuum step of a blank, which is the same stack with a layer of HfO₂, less this stack's. The learned potential is poor for open 4f shells, so it melted Y in place of Sm, and only the DFT relaxation tells the two apart. There Sm is trivalent, with its 4f electrons held in the core, so their levels are left out of the gap.", "check_against_measurements": "This method missed its check: for six elements, differences between mean shifts were 0.32 V off, where 0.25 was allowed and predicting no change gives 0.44. That supports a large change's direction, and not its size. The other quantities are unchecked. Measured with Al alone, in other stacks: +40 mV for each 10¹⁴/cm² (Suarez-Segovia et al., IEEE Electron Device Letters), and +0.12 V for 0.56 nm of its oxide (Zheng et al., IEEE Transactions on Electron Devices, 2022). No measured shift was compared for Sm.", "limits": "There is no silicon channel, gate metal or fixed charge, and the layer was put at the interface by hand. The potentials have no explicit long-range electrostatics. PET-MAD's energies favour large dipoles more than r²SCAN's do, so it probably exaggerates differences between layers. The slab's free faces can set its gap. The melt's height is fixed by an assumed volume for each oxide, which the added thickness mostly repeats.", "note": "This is one small glass. Its step scatters from glass to glass by 0.6 to 1.2 V, depending on the layer, so only the mean of many is a prediction. A state's shares are as our DFT code divides it among the atoms, and another division would give other shares.", "caution": "Some of these results are doubtful; see the notes after them.", "zero_of_the_shifts": "The blank only adds HfO₂ to HfO₂, which should shift nothing, yet its vacuum step lies 0.26 ± 0.05 V from that of the stack with no layer, for an unknown cause. So the zero of these shifts is unsure by about that much, and those from the blank were mostly more negative than the measured ones.", "threshold_shift_of_all_cells_V": {"mean": -0.41, "standard_error": 0.08, "cells": 128, "mean_from_the_stack_with_no_layer": -0.145}, "r2SCAN": {"vacuum_step_hafnia_less_silica_eV": -1.898, "slab_gap_eV": 3.796, "highest_filled_state_shares": {"O": 0.96, "Si": 0.04, "Hf": 0.0, "Sm": 0.0, "Al": 0.0}, "lowest_empty_state_shares": {"O": 0.4, "Si": 0.0, "Hf": 0.6, "Sm": 0.0, "Al": 0.0}, "threshold_shift_V": 0.203, "largest_force_left_eV_per_angstrom": 0.083, "dopants": {"Al": {"effective_coordination_number": 3.91, "oxygen_bond_angstrom": 1.764, "share_of_its_oxygens_on_Si": 0.12, "share_of_its_oxygens_on_Hf": 0.62}, "Sm": {"effective_coordination_number": 5.43, "oxygen_bond_angstrom": 2.325, "share_of_its_oxygens_on_Si": 0.31, "share_of_its_oxygens_on_Hf": 0.69}}, "Si_O_Si_bridges": 45, "oxygens_on_one_Si": 7, "O_O_bonds": 0}, "structure_from_the_learned_potentials": {"cell_angstrom": [10.5, 10.5, 29.0], "elements": "O O O O O Si Si O O O O O O O Si O O Si O O O Si Si Si Si O O Si O O O Si O Si O O O O O O O Si O O O Si O Si O O Si Si O O Si O Si O O Si Si O O O Si O Si O O Si O Si O O O O Hf Hf O Hf Hf O O O O O O O O Hf O O Hf Hf O Hf O Hf Hf O O O Hf O Hf Hf O Hf O Hf O O O O Hf O Hf Hf O Hf O Hf O Hf O O O O O O O O O O O O O O O Hf Hf Hf O O O O O Sm Sm O Al O O O Sm O Sm O O O Sm O Sm Al", "tags": "00010000110000011110000101110100111110010010011010111110110100111001111021121221221111122221212221111121122211212212122211121112221211222121211211111111111111111111", "positions_angstrom": [[8.595, 2.858, 5.108], [7.49, 2.323, 7.418], [4.572, 2.184, 7.703], [5.1, 6.28, 11.506], [8.938, 7.068, 8.36], [7.246, 3.088, 6.009], [4.482, 1.883, 6.114], [7.182, 4.684, 6.292], [6.513, 6.055, 15.759], [4.961, 0.109, 9.138], [0.291, 10.341, 7.773], [3.583, 8.041, 5.656], [9.866, 8.601, 6.067], [5.073, 6.066, 6.22], [10.054, 2.414, 5.71], [8.246, 3.398, 11.896], [4.138, 3.944, 12.072], [4.713, 1.718, 9.252], [3.485, 2.19, 10.197], [5.875, 2.416, 5.429], [7.478, 7.368, 6.258], [3.532, 6.531, 6.26], [8.811, 2.454, 8.34], [5.564, 7.79, 10.954], [6.568, 6.095, 6.795], [9.036, 3.658, 9.389], [2.933, 9.778, 10.584], [4.565, 2.384, 11.608], [2.935, 6.519, 7.781], [3.566, 4.946, 9.682], [10.207, 0.818, 5.372], [3.209, 9.513, 6.244], [7.774, 3.371, 14.437], [10.496, 9.123, 11.587], [1.08, 10.227, 12.136], [3.689, 1.165, 12.409], [8.952, 1.123, 9.244], [2.65, 5.409, 5.447], [6.499, 6.269, 8.416], [5.798, 2.218, 10.411], [4.184, 0.282, 5.868], [2.167, 3.931, 5.988], [1.101, 5.889, 9.549], [8.343, 9.506, 7.885], [10.048, 2.59, 7.32], [7.713, 6.716, 9.398], [5.855, 2.587, 12.902], [9.527, 10.202, 8.782], [8.126, 5.679, 10.542], [0.786, 3.398, 5.284], [3.823, 5.282, 11.234], [2.756, 10.35, 12.1], [9.966, 9.394, 10.099], [4.55, 8.044, 9.709], [0.966, 6.057, 11.167], [2.064, 4.099, 7.622], [3.866, 9.444, 9.296], [5.609, 8.831, 12.142], [1.741, 9.798, 5.648], [8.977, 4.35, 10.848], [8.673, 8.107, 7.091], [3.147, 9.31, 7.846], [0.58, 7.566, 11.66], [2.192, 8.582, 18.621], [3.914, 8.872, 14.682], [3.262, 2.797, 5.583], [2.335, 5.307, 8.693], [7.074, 7.886, 10.307], [7.98, 1.024, 13.145], [7.5, 2.519, 13.041], [9.344, 8.96, 12.708], [0.245, 10.005, 6.183], [3.859, 2.744, 23.825], [1.568, 0.742, 19.13], [10.419, 9.476, 20.364], [1.418, 2.743, 23.886], [8.887, 9.686, 16.958], [2.567, 4.493, 23.46], [9.067, 7.992, 21.871], [1.718, 10.095, 17.211], [10.479, 6.242, 22.361], [9.108, 9.748, 23.822], [2.509, 3.075, 18.992], [2.503, 6.188, 19.689], [10.24, 6.41, 20.22], [7.49, 0.668, 16.62], [7.424, 8.192, 17.359], [9.107, 2.747, 23.824], [6.666, 2.745, 23.878], [2.566, 0.993, 23.459], [6.347, 0.995, 22.06], [4.535, 9.815, 20.157], [7.813, 4.494, 23.453], [0.824, 2.591, 17.798], [1.418, 9.741, 23.884], [10.48, 2.744, 22.355], [9.07, 1.001, 21.868], [0.111, 4.96, 15.97], [3.572, 1.169, 19.718], [1.039, 5.837, 14.361], [1.626, 6.513, 16.65], [9.738, 3.146, 16.362], [2.566, 7.992, 23.461], [8.328, 8.75, 15.087], [9.028, 4.664, 19.549], [5.229, 6.245, 22.351], [6.343, 4.495, 22.062], [7.814, 7.994, 23.453], [7.751, 3.894, 18.17], [7.696, 2.693, 16.436], [3.819, 0.995, 21.874], [3.3, 9.52, 16.093], [6.667, 6.245, 23.877], [3.86, 9.747, 23.831], [8.816, 8.066, 19.765], [3.818, 7.999, 21.874], [1.024, 6.84, 18.511], [7.816, 0.995, 23.451], [1.095, 0.994, 22.07], [10.482, 9.742, 22.355], [5.023, 6.229, 20.21], [9.808, 0.692, 19.713], [10.084, 2.77, 19.897], [5.229, 2.744, 22.352], [5.798, 3.062, 15.997], [7.798, 6.321, 19.519], [4.895, 7.902, 18.075], [1.093, 4.495, 22.074], [1.42, 6.242, 23.892], [3.862, 6.245, 23.828], [9.956, 8.138, 18.132], [6.668, 9.746, 23.879], [10.397, 5.021, 18.114], [0.272, 9.412, 15.984], [9.064, 4.501, 21.869], [3.816, 4.499, 21.871], [9.108, 6.244, 23.833], [4.561, 4.633, 18.012], [1.095, 7.989, 22.072], [3.817, 7.933, 19.71], [5.228, 9.746, 22.356], [3.723, 4.517, 19.767], [5.48, 9.326, 14.896], [6.345, 7.996, 22.062], [3.676, 7.29, 14.702], [4.367, 0.994, 17.93], [3.707, 4.601, 15.098], [7.217, 9.61, 13.328], [10.444, 7.896, 14.393], [10.362, 4.913, 11.534], [2.648, 5.989, 15.189], [8.248, 9.994, 19.134], [2.431, 5.866, 11.828], [4.772, 2.748, 20.278], [6.142, 6.07, 18.039], [3.078, 9.41, 13.397], [3.751, 3.025, 16.718], [1.709, 3.932, 16.592], [10.053, 0.785, 17.708], [1.974, 1.46, 16.608], [5.643, 4.514, 14.326], [9.271, 6.445, 15.637], [5.502, 9.787, 17.114], [7.736, 7.258, 15.853]]}, "structure_after_r2SCAN": {"cell_angstrom": [10.5, 10.5, 29.0], "elements": "O O O O O Si Si O O O O O O O Si O O Si O O O Si Si Si Si O O Si O O O Si O Si O O O O O O O Si O O O Si O Si O O Si Si O O Si O Si O O Si Si O O O Si O Si O O Si O Si O O O O Hf Hf O Hf Hf O O O O O O O O Hf O O Hf Hf O Hf O Hf Hf O O O Hf O Hf Hf O Hf O Hf O O O O Hf O Hf Hf O Hf O Hf O Hf O O O O O O O O O O O O O O O Hf Hf Hf O O O O O Sm Sm O Al O O O Sm O Sm O O O Sm O Sm Al", "tags": "00010000110000011110000101110100111110010010011010111110110100111001111021121221221111122221212221111121122211212212122211121112221211222121211211111111111111111111", "positions_angstrom": [[8.595, 2.858, 5.108], [7.49, 2.323, 7.418], [4.572, 2.184, 7.703], [5.034, 6.251, 11.504], [8.938, 7.068, 8.36], [7.246, 3.088, 6.009], [4.482, 1.883, 6.114], [7.182, 4.684, 6.292], [6.004, 5.877, 15.616], [4.962, 0.068, 9.148], [0.291, 10.341, 7.773], [3.583, 8.041, 5.656], [9.866, 8.601, 6.067], [5.073, 6.066, 6.22], [10.054, 2.414, 5.71], [8.093, 3.467, 11.929], [4.122, 3.871, 12.032], [4.693, 1.674, 9.221], [3.435, 2.103, 10.156], [5.875, 2.416, 5.429], [7.478, 7.368, 6.258], [3.532, 6.531, 6.26], [8.811, 2.454, 8.34], [5.514, 7.756, 10.921], [6.568, 6.095, 6.795], [8.952, 3.656, 9.395], [2.851, 9.747, 10.514], [4.485, 2.276, 11.547], [2.935, 6.519, 7.781], [3.55, 4.895, 9.676], [10.207, 0.818, 5.372], [3.209, 9.513, 6.244], [7.419, 3.301, 14.441], [10.38, 9.06, 11.6], [0.975, 10.173, 12.1], [3.53, 1.115, 12.38], [8.97, 1.127, 9.25], [2.65, 5.409, 5.447], [6.499, 6.269, 8.416], [5.746, 2.216, 10.36], [4.184, 0.282, 5.868], [2.167, 3.931, 5.988], [1.102, 5.89, 9.55], [8.343, 9.506, 7.885], [10.048, 2.59, 7.32], [7.706, 6.728, 9.396], [5.745, 2.3, 12.816], [9.527, 10.202, 8.782], [8.111, 5.706, 10.557], [0.786, 3.398, 5.284], [3.778, 5.237, 11.222], [2.636, 10.281, 12.028], [9.911, 9.342, 10.089], [4.508, 7.998, 9.676], [0.908, 5.998, 11.166], [2.064, 4.099, 7.622], [3.849, 9.413, 9.286], [5.491, 8.837, 12.067], [1.741, 9.798, 5.648], [8.898, 4.338, 10.851], [8.673, 8.107, 7.091], [3.147, 9.31, 7.846], [0.47, 7.488, 11.685], [1.574, 8.269, 18.526], [3.562, 8.552, 14.553], [3.262, 2.797, 5.583], [2.335, 5.307, 8.693], [7.032, 7.876, 10.308], [8.062, 1.057, 13.155], [7.391, 2.473, 13.008], [9.204, 8.917, 12.7], [0.245, 10.005, 6.183], [3.05, 2.425, 23.751], [0.78, 0.438, 18.988], [9.644, 9.189, 20.287], [0.608, 2.424, 23.811], [8.405, 9.456, 16.909], [1.758, 4.174, 23.386], [8.258, 7.674, 21.797], [1.448, 9.854, 17.135], [9.669, 5.923, 22.287], [8.299, 9.429, 23.747], [1.796, 2.734, 18.968], [1.819, 5.865, 19.532], [9.561, 6.116, 20.122], [6.925, 0.302, 16.276], [6.908, 7.918, 17.261], [8.298, 2.428, 23.749], [5.857, 2.426, 23.804], [1.757, 0.674, 23.384], [5.538, 0.676, 21.986], [3.818, 9.5, 20.125], [7.004, 4.175, 23.378], [0.161, 2.322, 17.687], [0.608, 9.422, 23.81], [9.671, 2.426, 22.281], [8.26, 0.682, 21.793], [-0.46, 4.637, 15.768], [2.772, 0.874, 19.698], [0.555, 5.436, 14.204], [0.983, 6.32, 16.462], [9.237, 2.844, 16.178], [1.757, 7.672, 23.387], [8.017, 8.499, 15.048], [8.42, 4.367, 19.469], [4.419, 5.926, 22.277], [5.533, 4.176, 21.987], [7.004, 7.675, 23.379], [7.226, 3.518, 18.062], [7.242, 2.341, 16.342], [3.01, 0.676, 21.799], [2.906, 9.302, 15.884], [5.857, 5.926, 23.802], [3.05, 9.428, 23.756], [8.122, 7.767, 19.643], [3.009, 7.68, 21.8], [0.359, 6.536, 18.357], [7.007, 0.676, 23.376], [0.286, 0.675, 21.995], [9.673, 9.423, 22.28], [4.297, 5.886, 20.153], [9.089, 0.452, 19.66], [9.396, 2.503, 19.968], [4.42, 2.426, 22.278], [5.35, 2.744, 15.91], [7.144, 5.986, 19.435], [4.294, 7.579, 18.033], [0.284, 4.176, 22.0], [0.61, 5.923, 23.817], [3.053, 5.926, 23.753], [9.321, 7.835, 18.058], [5.858, 9.426, 23.805], [9.785, 4.694, 18.003], [-0.156, 9.25, 16.111], [8.255, 4.182, 21.794], [3.006, 4.18, 21.797], [8.299, 5.925, 23.758], [3.906, 4.23, 17.958], [0.286, 7.67, 21.998], [3.154, 7.604, 19.63], [4.419, 9.427, 22.281], [3.015, 4.198, 19.684], [5.143, 8.799, 14.878], [5.535, 7.677, 21.988], [2.983, 7.062, 14.558], [3.422, 0.483, 17.874], [3.226, 4.365, 15.023], [7.011, 9.676, 13.39], [10.158, 7.662, 14.422], [10.324, 4.825, 11.481], [2.097, 5.676, 15.093], [7.545, 9.704, 19.0], [2.373, 5.776, 11.833], [4.042, 2.394, 20.193], [5.536, 5.692, 17.877], [3.007, 9.248, 13.219], [3.152, 2.666, 16.531], [1.148, 3.723, 16.539], [9.095, 0.8, 17.69], [1.234, 1.208, 16.466], [5.24, 4.297, 14.195], [8.758, 6.162, 15.529], [5.038, 9.477, 17.092], [7.256, 7.042, 15.741]]}, "notes_on_the_results": {"known_limit": "Where our DFT code holds a lanthanide's 4f shell in the core, it uses pslibrary's PAW files with an added f projector. That projector was set by agreement with VASP, so a repeat in VASP isn't wholly independent. "}, "run_times": ["melt and quench of 2 cells with the learned potential PET-MAD, 64 runs (164 atoms): 2,030 to 4,439 s each on 4 vCPUs (AMD EPYC, Intel Xeon).", "r²SCAN relaxation in our DFT code, 128 runs (164 atoms): 111 to 1,265 s each on 16 vCPUs (AMD EPYC, Intel Xeon).", "HSE06 single point in our DFT code, 4 runs (164 atoms): 467 to 897 s each on 16 vCPUs (AMD EPYC, Intel Xeon)."]}